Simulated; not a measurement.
{"formula": "Cu2In2TeS3", "space_group": "C2", "property": "point defect", "of": {"defect": "S on Te's site"}, "method": {"name": "r²SCAN supercell at one k-point, searched from several starting structures in PBEsol, corrected for its size, and set against HSE06's band edges", "program": "VASP 6.6.1, with our DFT code for the band edges and the permittivity, and pydefect 0.10.1 for the correction"}, "notes": ["Charges from +2 to −2 were calculated, in a supercell of 48 atoms whose images lie 10.7 Å apart. There, at one mean-value k-point, away from Γ, VASP relaxed 13 defect structures with PBEsol, and then, with r²SCAN, the best at each charge that the defect held. A relaxation stops, often at its first step in the second functional, once it is predicted to gain under 4 meV more in the first or 8 meV in the second, and that gain is counted. One that runs out of steps may have up to 50 meV left. The size correction (after Kumagai and Oba) uses a static permittivity of 11.4 to 12.5 by axis, from our DFT code's perturbation theory with r²SCAN. That functional gives this crystal a direct gap of only 0.34 eV, so the permittivity is a rough one, from a coarse k-mesh that avoids the points of high symmetry.", "An electron that might trap itself beside it wasn't sought. Only the nearest neighbours are listed, so longer bonds may be left out.", "The remaining notes are on the crystal's structure and ground state.", "r²SCAN puts Cu's and Ag's filled d levels too high, so such a compound's gap is typically 0.6 to 1.1 eV too narrow, and can close."], "structure": {"cell": {"a": 12.778, "b": 5.715, "c": 5.678, "beta": 116.22}, "sites": [["Cu", "4c", 0.1382, 0, 0.415], ["In", "4c", 0.1297, 0.4597, 0.8648], ["Te", "2a", 0, 0.7695, 0], ["S", "2b", 0, 0.1974, 0.5], ["S", "4c", 0.2498, 0.7282, 0.7255]], "relaxed_in": "r²SCAN", "starting_structure": "a calculated one from the Open Quantum Materials Database"}, "values": {"host_band_gap_eV": 1.04, "stable_charges": [0], "transition_levels": [], "formation_energy_with_fermi_level_at_valence_band_top_eV": {"0": -0.08}, "formation_energy_with_fermi_level_in_mid_gap_eV": -0.08, "growth_for_these_energies": {"favours_the_defect": "most", "chemical_potentials_from_elements_at_0_K_eV": {"S": -0.55, "Te": 0.0}, "in_equilibrium_with": ["the phases into which the crystal would decompose, in its place", "solid CuInS₂ from the Materials Project", "solid CuInTe₂ from the Materials Project"]}}, "ground_state": {"method": "r²SCAN", "program": "our DFT code", "energy_above_hull_meV_per_atom": 29, "magnetic_order": "none"}, "notes_on_the_results": {"notes": ["Aligned by the mean electrostatic potential, HSE06's valence-band top lies 0.59 eV below r²SCAN's, and its conduction-band bottom 0.11 eV above r²SCAN's, whose gap is 0.35 eV with the supercell's settings. These values leave out spin–orbit coupling, which narrows the ground state's gap by 0.02 eV. Unless it is said below, a deep level stays put while those edges move, so its depth changes by that edge's shift.", "The defect is neutral at every Fermi level, with no level in the gap.", "At a charge of 0, it has 2 Cu at 2.35 Å and 2 In at 2.51 Å, where Te had 2 Cu at 2.59 Å and 2 In at 2.76 Å.", "These energies put the crystal 29 meV per atom above its competing phases of other formulas, which is within the functional's error, so it is taken as level with them, which narrows the chemical potentials' range or fixes them.", "When neutral it costs about nothing, so it mixes freely with the host."], "on_the_method": {"known_error": "This sort of defect wasn't checked systematically, but donors' levels deeper than 0.1 eV were 0.4 eV from measured ones on average, and anion vacancies' 0.6 eV; formation energies were 0.5 eV off for Schottky and Frenkel pairs, nearly all in halides, and a like calculation of neutral oxygen vacancies was 0.8 eV off."}}, "run_times": {"this_property": ["Our DFT code, r²SCAN single point (8 atoms, 48 k-points): 7 s on 4 vCPUs (Intel Xeon 6975P-C).", "Our DFT code, HSE06 single point (8 atoms, 75 k-points): 71 s on 16 vCPUs (AMD EPYC).", "Our DFT code, r²SCAN single point with band energies (8 atoms, 5×5×5 k-mesh, bands at 4 k-points): 12 s on 4 vCPUs (AMD EPYC).", "Our DFT code, r²SCAN DFPT permittivity and Born charges with their ground state (8 atoms, 48 k-points): 5.6 min on 4 vCPUs (Intel Xeon 6975P-C).", "Our DFT code, r²SCAN DFPT Γ-point phonons with their ground state (8 atoms, 48 k-points): 58 min on 4 vCPUs (Intel Xeon 6975P-C).", "pydefect, finite-size charge corrections, 11 runs: 2 to 3 s each on 4 vCPUs (Intel Xeon), summing to 25 s.", "Its runs, timed or not, include those on the perfect crystal, and any on an element, but not those behind its hull of competing phases."]}}